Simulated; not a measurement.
{"formula": "MnPd5Cu4", "space_group": "P4/mmm", "property": "relaxed structure and formation energy", "method": {"name": "r²SCAN", "program": "dft", "known_error": "On magnetic metals in our tests, it missed measured formation enthalpies by 0.08 eV per atom and volumes by 2% on average. Its competing phases and elements may have used any of our builds. Put on one zero, their energies agreed within 0.13 meV per atom in nine of ten, but about one magnetic run in fifty ended in another state."}, "notes": ["A learned potential took the relaxation's first steps, and DFT finished it. No distortion of lower symmetry was looked for, except any that an order of spins or orbitals brings, so the crystal may be unstable against one.", "The hull is built from a list of measured and predicted phases of these elements, in the same method. Most of those were relaxed by a learned potential and then loosely by DFT, which in a few left the potential's cell as it was.", "In our tests the cohesive energies of 22 transition metals missed by 0.4 eV per atom on average, and a compound carries its elements' errors in proportion.", "The states at the Fermi level are averaged over about 0.1 eV.", "A label such as Pd1 counts that element's sites, in the structure's order.", "The formation energy is relative to antiferromagnetic δ-Mn (lower in r²SCAN than its usual form), fcc Pd (ferromagnetic in r²SCAN, unlike the real metal; the moments lower that metal by about 10 meV per Pd atom) and fcc Cu.", "Our list of phases has no other structure of this formula, so none was compared.", "r²SCAN can give a metal moments that are too large, or that the real one lacks, and can choose the wrong order."], "values": {"formation_energy_eV_per_atom": -0.224, "energy_above_hull_meV_per_atom": 9, "cohesive_energy_eV_per_atom": 4.15, "band_gap_eV": 0.0, "states_at_fermi_level_per_eV_per_atom": 0.33, "unenhanced_sommerfeld_coefficient_mJ_per_K2_per_mol_of_atoms": 0.78, "density_g_per_cm3": 10.32, "volume_Å3_per_atom": 13.54, "magnetic_order": "antiferromagnetic", "kind_of_order_is_decided_in_this_method": true, "net_moment_μB_per_formula_unit": 0.0, "dimensions_of_bonding": 3, "is_polar": false, "nearest_neighbours_Å": {"Pd–Cu": 2.57, "Mn–Pd": 2.66}, "neighbours": {"Mn": "8 Pd at 2.66 Å, 4 Mn at 3.01 Å and 2 Cu at 3.10 Å", "Pd1": "8 Cu at 2.58 Å and 6 Pd (2 at 2.94 and 4 at 3.01 Å)", "Pd2": "4 Cu at 2.61 Å, 4 Mn at 2.66 Å and 5 Pd (1 at 2.95 and 4 at 3.01 Å)", "Pd3": "8 Cu (4 at 2.57 and 4 at 2.59 Å) and 6 Pd (1 at 2.94, 1 at 2.95 and 4 at 3.01 Å)", "Cu1": "8 Pd (4 at 2.57 and 4 at 2.61 Å), 5 Cu (1 at 2.92 and 4 at 3.01 Å) and 1 Mn at 3.10 Å", "Cu2": "8 Pd (4 at 2.58 and 4 at 2.59 Å) and 6 Cu (1 at 2.92, 1 at 2.93 and 4 at 3.01 Å)"}, "lowest_mixture_of_other_formulas": [{"formula": "MnPd6Cu5", "space_group": "P2/m", "share_of_atoms": 0.6, "formation_energy_eV_per_atom": -0.217, "structure_is_from": "OQMD"}, {"formula": "MnPd4Cu3", "space_group": "P4/mmm", "share_of_atoms": 0.4, "formation_energy_eV_per_atom": -0.257, "structure_is_from": "Alexandria"}], "energy_above_that_mixture_meV_per_atom": 9}, "structure": {"cell": {"a": 3.009, "c": 14.95}, "sites": [["Mn", "1a", 0, 0, 0], ["Pd", "1d", 0.5, 0.5, 0.5], ["Pd", "2h", 0.5, 0.5, 0.1065], ["Pd", "2h", 0.5, 0.5, 0.3036], ["Cu", "2g", 0, 0, 0.2071], ["Cu", "2g", 0, 0, 0.4021]], "relaxed_in": "r²SCAN", "before_relaxation": {"source": "a calculated one from the Alexandria database", "space_group": "P4/mmm", "cell": {"a": 3.062, "c": 14.951}, "sites": [["Mn", "1a", 0, 0, 0], ["Pd", "1d", 0.5, 0.5, 0.5], ["Pd", "2h", 0.5, 0.5, 0.104], ["Pd", "2h", 0.5, 0.5, 0.3023], ["Cu", "2g", 0, 0, 0.2053], ["Cu", "2g", 0, 0, 0.4016]]}}, "notes_on_the_results": {"notes": ["The relaxed crystal is itself among the listed phases, one from Alexandria."]}, "run_times": {"relaxation_and_ground_state": ["The learned potential PET-OMat, first guess at the structure, which DFT may not use (10 atoms): 13 s on 4 vCPUs (AMD EPYC).", "r²SCAN single point, 5 runs (spin-polarised): from 16 s (10 atoms, 64 k-points) to 48 s (20 atoms, 128 k-points, light settings) on 4 vCPUs (AMD EPYC), summing to 2.7 min.", "r²SCAN single point, 5 runs (spin-polarised): from 13 s (10 atoms, 676 k-points) to 56 s (40 atoms, 64 k-points, light settings) on 16 vCPUs (AMD EPYC), summing to 2.2 min.", "r²SCAN relaxation, 3 runs (spin-polarised): from 18 s (10 atoms, 288 k-points, 6 steps) to 42 s (20 atoms, 324 k-points, 4 steps) on 16 vCPUs (AMD EPYC), summing to 83 s.", "r²SCAN single point with band energies (20 atoms, 324 k-points, bands at 106 k-points, spin-polarised): 68 s on 16 vCPUs (AMD EPYC).", "Together these used 88 vCPU-minutes."]}}